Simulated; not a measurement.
{"formula": "KPb2NpCl8", "space_group": "P2/m", "property": "relaxed structure and formation energy", "method": {"name": "r²SCAN+rVV10", "program": "dft", "known_error": "On compounds of Pa to Cm in our tests, with or without rVV10, it missed over 50 measured formation enthalpies by 0.07 to 0.08 eV per atom and 147 volumes by 2.2% on average."}, "notes": ["The values with spin–orbit coupling rest on a further run, with no atom moved and the spins started along c. All the others leave it out. With Pa to Cm we haven't tested the coupling's effect on the formation energy against measurement, and it can differ much between functionals and between programs.", "The hull is built from a list of measured and predicted phases of these elements, in the same method. Most of those were relaxed by a learned potential and then loosely by DFT, which in a few left the potential's cell as it was.", "In our tests the cohesive energies of Th to Cm missed by up to 1 eV per atom.", "Without spin–orbit coupling, which lowers free atoms of Tl, Pb, Bi and Po, the cohesive energy is too high.", "A label such as Cl1 counts that element's sites, in the structure's order.", "The formation energy is relative to bcc K, fcc Pb, α-Np and Cl₂ molecules.", "Our list of phases has no other structure of this formula, so none was compared.", "A partly filled 5f shell has several states in r²SCAN, and a calculation can end in one that is up to 0.1 eV per atom above the lowest, with another gap and another ranking of the magnetic orders.", "The moments on neptunium are the spins alone, without the orbital moment, which opposes the spin and is usually as large or larger. The real moments on neptunium, and their order, may be quite different, or they may vanish.", "Neptunium has no stable isotope, so this crystal is radioactive.", "With spin–orbit coupling a gap in r²SCAN+rVV10 is usually too narrow, so it needn't be nearer the real one than the gap without.", "r²SCAN+rVV10 can choose the wrong magnetic order, or give one to a crystal that really has none."], "caution": "Some of these results are doubtful; see the notes after them.", "values": {"formation_energy_eV_per_atom": -1.882, "energy_above_hull_meV_per_atom": 90, "cohesive_energy_eV_per_atom": 3.76, "band_gap_eV": 1.8, "gap_is_direct": false, "least_direct_gap_eV": 1.84, "density_g_per_cm3": 4.28, "volume_Å3_per_atom": 31.48, "magnetic_order": "ferromagnetic", "kind_of_order_is_decided_in_this_method": false, "net_moment_μB_per_formula_unit": 4.0, "formation_energy_with_spin_orbit_eV_per_atom": -1.809, "band_gap_with_spin_orbit_eV": 1.07, "dimensions_of_bonding": 3, "is_polar": false, "nearest_neighbours_Å": {"Np–Cl": 2.74, "Pb–Cl": 2.81, "K–Cl": 3.02}, "neighbours": {"K": "6 Cl (2 at 3.02 and 4 at 3.08 Å) [KCl₆ octahedron, angles 75 to 105°]", "Pb": "6 Cl (2 at 2.81, 2 at 2.89 and 2 at 3.02 Å) [PbCl₆ octahedron, angles 79 to 102°]", "Np": "6 Cl (4 at 2.74 and 2 at 2.77 Å) [NpCl₆ octahedron, angles 83 to 97°]", "Cl1": "2 Pb at 2.81 Å and 1 K at 3.02 Å", "Cl2": "1 Np at 2.77 Å and 2 Pb at 3.02 Å", "Cl3": "1 Np at 2.74 Å, 1 Pb at 2.89 Å and 1 K at 3.08 Å"}, "lowest_mixture_of_other_formulas": [{"formula": "PbCl2", "space_group": "Pnma", "share_of_atoms": 0.5, "formation_energy_eV_per_atom": -1.464, "structure_is_from": "the Materials Project"}, {"formula": "K2NpCl5", "space_group": "Pnma", "share_of_atoms": 0.333, "formation_energy_eV_per_atom": -2.452, "structure_is_by_analogy": true}, {"formula": "NpCl3", "space_group": "P6_3/m", "share_of_atoms": 0.167, "formation_energy_eV_per_atom": -2.533, "structure_is_from": "the Materials Project"}], "energy_above_that_mixture_meV_per_atom": 90}, "structure": {"cell": {"a": 6.739, "b": 8.86, "c": 6.327, "beta": 90.33}, "sites": [["K", "1a", 0, 0, 0], ["Pb", "2l", 0.5, 0.2449, 0.5], ["Np", "1b", 0, 0.5, 0], ["Cl", "2m", 0.2575, 0, 0.6104], ["Cl", "2n", 0.2341, 0.5, 0.6419], ["Cl", "4o", 0.2535, 0.275, 0.1265]], "relaxed_in": "r²SCAN+rVV10", "before_relaxation": {"source": "a calculated one from the Alexandria database", "space_group": "P2/m", "cell": {"a": 6.71, "b": 8.934, "c": 6.827, "beta": 90.68}, "sites": [["K", "1a", 0, 0, 0], ["Pb", "2l", 0.5, 0.2464, 0.5], ["Np", "1b", 0, 0.5, 0], ["Cl", "2m", 0.2775, 0, 0.6399], ["Cl", "2n", 0.2513, 0.5, 0.6813], ["Cl", "4o", 0.234, 0.2793, 0.1586]]}}, "notes_on_the_results": {"notes": ["DFT reaches this structure both by itself and after a learned potential has taken the relaxation's first steps. No distortion of lower symmetry was looked for, except any that an order of spins or orbitals brings, so the crystal may be unstable against one.", "Through its 6 Cl, Pb shares edges with 2 Pb, and corners with 4 Np. Through its 6 Cl, Np shares corners with 8 Pb. That count leaves out K.", "The magnetic order is undecided, since the lowest states are too close to rank with confidence.", "The gap depends on the order: in r²SCAN+rVV10 and on the same k-points, another state, with opposed spins and no net moment, has a gap that is 0.06 eV wider.", "The band gap is indirect, from the zone-boundary point k = (0.5, 0.5, 0) to a point near k = (0.24, 0, −0.05). Both edges of the gap belong to the majority spin. The least direct gap within one spin lies at a point near k = (0.33, 0, 0). r²SCAN puts the filled 5f levels of neptunium too high and the empty ones too low, so the real gap may be much wider than r²SCAN's, as it was by 1.5 to 2 eV in our tests of three dioxides. Here k is in the reciprocal axes of the conventional cell.", "A run with spin–orbit coupling can settle in several states, so it was started both afresh and from the saved density of a run without the coupling. The start from the density gives the values with the coupling, since it ended 65 meV per Np atom below the fresh start, which had a gap of 1.09 eV. These starts can't rule out a still lower state. Each run that read the density was on the DFT code, and its time includes a repeat of the run that saved it."]}, "run_times": {"relaxation_and_ground_state": ["The learned potential PET-OMat, first guess at the structure, which DFT may not use (12 atoms): 11 s on 4 vCPUs (AMD EPYC).", "r²SCAN+rVV10 single point, 6 runs (12 atoms, spin-polarised): from 26 s (24 k-points, light settings) to 2.4 min (24 k-points) on 4 vCPUs, summing to 5.8 min.", "r²SCAN+rVV10 single point, 17 runs (spin-polarised): from 14 s (12 atoms, 54 k-points, light settings) to 2.1 min (24 atoms, 54 k-points) on 16 vCPUs, summing to 14 min.", "r²SCAN+rVV10 relaxation, 7 runs (spin-polarised): from 70 s (24 atoms, 16 k-points, 2 steps) to 14 min (24 atoms, 16 k-points, 18 steps) on 16 vCPUs, summing to 39 min.", "r²SCAN+rVV10 relaxation (24 atoms, 54 k-points, spin-polarised, 4 steps): 10 min on 32 vCPUs (AMD EPYC).", "r²SCAN+rVV10 single point with band energies, 4 runs (12 atoms, spin-polarised): from 35 s (108 k-points, bands at 31 k-points) to 88 s (108 k-points, bands at 10 k-points) on 16 vCPUs, summing to 3.4 min.", "r²SCAN+rVV10+SOC single point with band energies, 2 runs (12 atoms, 24 k-points): 5.8 min (bands at 20 k-points) and 15 min (with a search for the band edges over many further k-points) on 16 vCPUs (Intel Xeon).", "r²SCAN+rVV10+SOC single point with band energies, 2 runs (12 atoms, 24 k-points): 7.7 min (bands at 20 k-points) and 24 min (with a search for the band edges over many further k-points) on 4 vCPUs (Intel Xeon).", "Together these used 29 vCPU-hours."]}}